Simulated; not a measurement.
{"fragment": "H", "formula": "H", "covered_by": "CH3*, 8 in the cell, or 7.1 a nm²", "face": "Mo(110)", "about": "Part of a network of reactions for the thermal atomic layer deposition of Mo on itself. The slab was cut from the crystal at rev-vdW-DF2's lattice (a = 3.149 Å), and is 6.7 Å thick, with its lowest 50% of atoms held. In rev-vdW-DF2's tests of this slab with Cl, CO and an adatom, a finer k-mesh than the energies' moved an energy of adsorption by up to 0.03 eV (1.5%), a wider cell (where the site was the same) by 0.02 eV (0.8%), and more held layers by 0.02 eV (0.9%), where the percentages are of those energies' mean size. ", "method": "Plane-wave PAW DFT in our DFT code. rev-vdW-DF2 made the structures and vibrations, from starts that learned potentials proposed, and r²SCAN+rVV10, optB88-vdW and RPBE are single points on those structures. optB88-vdW is close kin to rev-vdW-DF2, so their agreement shows little. RPBE has no dispersion, so it binds large fragments too weakly, to the slab and to each other. A star marks what is adsorbed. Energies are electronic, with no zero-point energy unless they say so. PET-MAD ran with D3 dispersion. The slab is Mo64, with its lowest 32 atoms held, in a cell of 1.12 nm² by 22.5 Å, with a dipole correction. Its k-mesh is 2×2 shifted for structures and 3×3 for energies, which are extrapolated from a Gaussian smearing of 0.2 eV. Each energy had a search for lower electronic states. rev-vdW-DF2's also tested for a magnet, and the other methods have spin only where it found one. In a bond or a structure the slab's atoms are marked (s) and the layer's (l), and z is from the slab's highest atom under the layer alone. Atoms count as bonded within 1.22 times the sum of their covalent radii plus 0.1 Å, and hollows of different stacking aren't told apart. Wavenumbers are with the slab held still, so by the reduced mass the stretch of a bond to one of its atoms is too low, by up to about half where that atom is much the lighter. The layer is held still too, so the stretch of a heavy atom's bond to one of its light atoms can be several times too low. The layer's copies are spectators, and whatever the equation names is added to them. Every structure has that same count, which stay whole on the slab but are arranged anew, and its energy is taken against the layer alone, as its own search arranged it, which needn't be the lowest way. What is added can squeeze the spectators into the rest of a small cell, which can cost more than on a wide face at this coverage. Only a metal atom that is added, bare or in a complex, may bond to spectators, and not if one of its ligands is their like. Any other bond to one counts as another species, and so as another step. Whether such a layer would form, or last at a process's temperature, isn't tested here.", "the_layer_alone_in_rev-vdW-DF2": {"copies_by_their_bonds": {"C to 2 Mo; H to 1 Mo": 3, "C to 3 Mo": 3, "C to 2 Mo": 2}}, "known_errors": ["Against 9 binding energies of H, O and small molecules on Ru, Rh and Ir, derived from measurements, the mean absolute error was 0.33 eV (29% of the mean size) in rev-vdW-DF2, 0.49 (43%) in r²SCAN+rVV10, 0.33 (29%) in optB88-vdW and 0.29 (25%) in RPBE. In rev-vdW-DF2, all of them were too strong. RPBE's error is mostly that of NH₃ and two alkanes, which it binds too weakly or not at all. In rev-vdW-DF2, 7 differences between them of over 0.2 eV (0.61 on average) were 25% off, and 100% had the right sign. So rev-vdW-DF2 missed our pass mark (0.2 eV and 25%, with differences under 50% off and 85% right in sign). Trends between faces are barely tested. No measured case had a halogen, a precursor or a large ligand, or was on Mo or a compound.", "That check is of clean faces. Among spectators only two values were checked, water's binding among O on Ru and CO's barrier to burning among O on Rh (with 0.44 of a layer, against the measured 0.5), and the mean absolute error was 0.18 eV (20% of the mean size) in rev-vdW-DF2, 0.33 (37%) in r²SCAN+rVV10, 0.18 (21%) in optB88-vdW and 0.27 (30%) in RPBE. These are too few for a pass.", "A lower arrangement may exist. A fragment that is no step's reactant has seldom had such a start.", "Of 161 random states and tops on covered faces, a search twice as long from another seed found one lower by over 0.1 eV for 29 (18%), by 1.12 eV at most, and only a higher one for 25. It found one for 1 of the 2 that had none.", "In 14 random cases with no spin in the narrower cells, VASP's r²SCAN+rVV10 gave the saddles' heights over their two ends within 0.008 eV of this program's on average (1.0% of their mean size), and 0.04 eV at worst."], "search": "The learned potential PET-MAD relaxed 72 starts, and then 48 changes to the lowest. Some were set aside, as a spectator broke up (6 starts); a spectator rose out of contact with the slab (1 start). Another learned potential relaxed the lowest again. DFT relaxed 3 of the proposed structures.", "reaction": "0.5 H2(g) → H*", "its_energy_eV": {"covered": {"rev-vdW-DF2": -0.58, "r²SCAN+rVV10": -0.7, "optB88-vdW": -0.54, "RPBE": -0.41, "range": "0.29 eV, 52% of their mean size (0.16 eV without RPBE)", "signs": "agree"}, "clean": {"rev-vdW-DF2": -0.7, "r²SCAN+rVV10": -0.81, "optB88-vdW": -0.67, "RPBE": -0.58}}, "rise_from_the_clean_face_eV": {"rev-vdW-DF2": 0.12, "r²SCAN+rVV10": 0.12, "optB88-vdW": 0.14, "RPBE": 0.17, "range": "0.05 eV, 36% of their mean size (0.02 eV without RPBE)", "signs": "agree"}, "in_rev-vdW-DF2": {"bonded": "H to 3 Mo", "bonded_on_the_clean_face": "H to 3 Mo", "bonds_to_the_slab_Å": {"H1–Mo(s)": [1.9, 1.99, 2.04]}, "bader_charge_e": -0.44, "work_function_eV": {"the_layer_alone": 3.7, "with_it": 3.7}, "wavenumbers_cm-1": "812 911 1277", "to_the_nearest_spectators_Å": ["H1–H(l) 2.40", "H1–H(l) 2.42", "H1–C(l) 2.65"], "structure_Å": "H1 0.00 0.00 0.88; Mo(s) -1.50 -0.92 -0.15; Mo(s) 1.26 -1.01 -0.13; Mo(s) 0.37 1.68 -0.13; H(l) 1.57 -1.38 2.06; H(l) 0.90 1.95 2.01; C(l) -2.52 -0.07 1.68"}, "run_times": ["a search for a fragment's layers with the learned potential PET-MAD (128 atoms): 2,259 s on 16 vCPUs (AMD EPYC).", "anneals by molecular dynamics, and relaxations with a learned potential, and not DFT (96 atoms): 105 s on one shared H100.", "relaxations with a learned potential, and not DFT, 2 runs (96 to 97 atoms): 1 s each on one shared H100.", "rev-vdW-DF2 relaxation of a slab in our DFT code, 7 runs (96 to 97 atoms): 73 to 208 s each on 16 vCPUs (AMD EPYC, Intel Xeon).", "rev-vdW-DF2 single point on a slab in our DFT code, with a search for lower electronic states, 4 runs (96 to 97 atoms): 28 to 1,110 s each on 16 vCPUs (AMD EPYC, Intel Xeon).", "a search for a fragment's poses with the learned potential PET-MAD (65 atoms): 28 s on 16 vCPUs (AMD EPYC).", "a search for a fragment's poses among spectators with the learned potential PET-MAD (97 atoms): 592 s on 16 vCPUs (Intel Xeon).", "r²SCAN+rVV10 single point on a slab in our DFT code, with a search for lower electronic states, 2 runs (96 to 97 atoms): 223 to 307 s each on 16 vCPUs (AMD EPYC, Intel Xeon).", "optB88-vdW single point on a slab in our DFT code, with a search for lower electronic states, 2 runs (96 to 97 atoms): 75 to 227 s each on 16 vCPUs (Intel Xeon).", "RPBE single point on a slab in our DFT code, with a search for lower electronic states, 2 runs (96 to 97 atoms): 71 to 133 s each on 16 vCPUs (Intel Xeon).", "rev-vdW-DF2 force constants of an adsorbate by finite differences in our DFT code (97 atoms): 121 s on 16 vCPUs (Intel Xeon)."]}